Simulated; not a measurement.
{"title": "Selective deposition: HfCl₄ [hafnium tetrachloride] on a layer of the inhibitor Si(nPr)Cl₃ [trichloro(propyl)silane] on bare Cu(111)", "layer": {"each_molecule_binds_by": "Si(nPr)Cl₃ → SiC₃H₇Cl₂* + Cl*", "molecules_in_the_full_cell": 3, "molecules_per_nm2": 2.0, "note": "The layer is taken as given here, whether or not it would form and last at a process's temperature."}, "notation": "A star marks what is bound to the surface, and an inhibitor's group is written as its formula in square brackets.", "series": [{"series": "Selective deposition: HfCl₄ [hafnium tetrachloride] on a layer of Si(nPr)Cl₃ [trichloro(propyl)silane] on each surface", "what_changes": "the surface"}, {"series": "Selective deposition: each precursor on a layer of Si(nPr)Cl₃ [trichloro(propyl)silane] on bare Cu(111)", "what_changes": "the precursor"}, {"series": "Selective deposition: HfCl₄ [hafnium tetrachloride] on a layer of each inhibitor on bare Cu(111)", "what_changes": "the inhibitor"}], "method": {"slab": "The slab was cut from the bulk crystal, with 4 atomic layers. The lowest 2 are held at the bulk's places. Its pattern was then repeated in a wider cell. Learned potentials proposed the layer's packing. For this record DFT relaxed all but the 54 held atoms of the slab's 150 (Cu₁₀₈Si₃C₉H₂₁Cl₉), in a periodic cell of 13.08 by 13.08 Å at 120° (1.48 nm²) that is 27.5 Å high. Those atoms and that height are the full layer's.", "dft": "Plane-wave PAW DFT, with a cutoff of 510 eV (around which the plane waves fade out), a 2×2 mesh of k-points shifted from Γ by 0.5 and 0.5 of a step, Gaussian smearing of 0.2 eV and a dipole correction. Each gas is one molecule in a box, at the same cutoff. Structures were converged on r²SCAN+rVV10's own forces, to 0.05 eV/Å, or at worst 0.1, unless a doubt says otherwise, by our optimiser, in which a learned potential only chooses the next point. Each energy is then a single point with a search for lower electronic states, magnetic ones included. The values in optB88-vdW and rev-vdW-DF2 are such single points on r²SCAN+rVV10's structures, and not those methods' own minima or saddles.", "search": "The structures were proposed by the potential PET-MAD (PET-MAD-S 1.6, learned from r²SCAN without spin), with D3(BJ) added. For binding, the whole precursor was dropped on the layer from up to 32 starts, and the lowest were briefly annealed with the layer. A reaction's own start counts as bound too, unless the potential's way in to it has a hump that would hinder it. A lower start behind such a hump is noted, or listed as a reaction if it binds by over 1.8 eV. Each search's energies count from the lowest, in DFT, of a few forms of the layer alone, among them any lower one that it had itself made. These reactions were searched, unless a note says otherwise: the sort that is fastest on the clean face and up to two others, at the roomiest places that the layer leaves, and the likeliest of a few sorts of attack on the inhibitor. For each, the precursor was lowered into the layer from up to 32 starts, held with its bonds half made, and annealed. The lowest structures were climbed to saddles, or scanned along those bonds. Where the top was low, the precursor was also drawn back out by stages, to look for a higher point on its way in. DFT then converged the best path's top and its products, but didn't follow the path between them. A saddle has a negative curvature in DFT along the reacting bonds, and may have soft unstable motions besides. Where none was reached, the top is a structure that springs held, without the springs' energy, which can lie above or below the true saddle. Where the way in has a top too, the values are for the one whose free energy at 500 K is estimated to be higher, and each rate takes whichever is higher by its own method and temperature. A second learned potential also annealed some of the best structures, and its structure is used where DFT found that clearly lower. A lower pose or path, or another reaction altogether, may exist.", "states": "All of these are r²SCAN+rVV10's, unless a key names another method. An atom's number is its place in the cell, and a bonded neighbour is any atom within about 1.3 times the sum of the covalent radii, which at a saddle can be a mere contact. Energies count from the surface before the step, with any arriving gas far away. The dipole is the whole cell's, and is positive where its positive end is on top. The room above a site is the mean distance to the inhibitors' nearest heavy atom from points 1.5, 3 and 4.5 Å above it, each counted up to 6 Å. Positions are those of the precursor and the atoms that hold it, with the vacuum along +z.", "rates": "Rates are by transition-state theory, from each named method's energies on r²SCAN+rVV10's structures, with a value for each temperature. The spread is the range of the methods' logarithms. rev-vdW-DF2 and optB88-vdW are close kin, so their agreement shows little. Gases are ideal, with their translation, rigid rotation, symmetry number and spin. Vibrations from the clean face are r²SCAN+rVV10's harmonic ones for the same sort of state without the inhibitor, so they leave out any entropy that crowding takes. Estimated vibrations come from a rule of ours, which turns a gas's rigid motions into soft vibrations and is fitted to calculated ones, so their prefactors are only typical ones. On 919 calculated states, most of them outside that fit, it misses the free energy's thermal part by 12% on average (about 13-fold in a rate at 280 °C), and by far more with bulky ligands, so it's shifted to match a like calculated state where there is one. Every site is taken to cover 0.2 nm², to match the calculated one, to ignore its neighbours and to trap each molecule that strikes it while it's empty. Desorption follows from that by detailed balance. “At once” marks a constant over kT/h, about 10¹³ s⁻¹, where this theory fails and no spread is given. A reaction's rate is how fast an unreacted site is converted for good, if that were its only reaction. A product can fall back until its by-product leaves, or until a further step uses it up, which is assumed to take a second. Only the time that a site spends unreacted is counted, so a rate can exceed that step's. The rate includes the wait for a molecule, so it can't exceed the collisions, and methods that all reach that limit may still differ on the barrier. Tunnelling, other conformers and a weakly bound molecule's free gliding are left out, so the spread isn't the whole error. These are single steps on an ideal face, and not rates of growth."}, "known_errors": ["This method's transition states missed our check against measurements: r²SCAN+rVV10 put 18 of 19, mostly of small molecules on silicon and metals, lower against the gas than experiments do, and was off by 0.38 eV on average (76% of their mean size, or 3.7 decades in a rate at 250 °C), and rev-vdW-DF2 by 0.30 eV (59%). A second check judged r²SCAN+rVV10's mean errors by pass marks that we fixed beforehand. Its measurements are mostly of small molecules, and its desorptions mostly of weakly bound ones, near 200 K. The 55 free-energy barriers to desorption from metals were 22% off, mostly too high, which passes, but is no better than guessing one value for all (rev-vdW-DF2 was 30% off, mostly too low, and misses). Without Au and Ag r²SCAN+rVV10's error is 32%, which would miss. The 31 on bare oxides and graphite were 18% off, which passes (rev-vdW-DF2 was 29% off, and misses). The 20 prefactors of desorption were 1.5 decades off, mostly too high, which only just passes, but is no better than guessing one value for all. The 16 free-energy barriers to a first reaction on metals were 26% off, mostly too low, which misses (rev-vdW-DF2 was 26% off, mostly too low, and misses). The 14 free-energy barriers to a layer's decomposition on metals were 51% off, mostly too high, which misses, and is no better than guessing one value for all (rev-vdW-DF2 was 50% off, and misses). The worst was four times too high, in a perfect layer that left its fragments no free site, and 3 more layers gave no value. The 10 chances that a precursor reacts at a collision were 4.2 decades off, too high in 8, which misses, and is no better than guessing one value for all (rev-vdW-DF2 was 4.0 decades off, too high in 8, and misses). About half of those references are our estimates from the dose that saturates a face, whereas the calculation is for its best site. The 12 chances that H₂ or CH₄ reacts at a collision with a metal were 1.6 decades off, too high in 12, which passes (rev-vdW-DF2 was 1.0 decades off, too high in 10, and passes). The 43 full layers' densities were 27% off, which misses. On metals the outcome was right for 42 of 43 molecules that react on heating, and 18 of 27 that leave whole, which misses. Another 5 of its slowest cases hadn't ended. No rate was checked for a precursor of Mo, Ru or Hf, on a native oxide, or for any precursor on a layer.", "The layer is one packing in a small periodic cell, on an ideal slab, and a missing molecule repeats in every cell. A real layer has a range of gaps, and boundaries and dirt, and can spread aside to make room. A co-reactant can also change it, as by hydrolysing a silane's remaining ligands. So these numbers don't say whether a real film grows. No barrier in a layer has been checked against a measurement.", "Forty cases on layers were searched again, from another seed and with twice the effort. In r²SCAN+rVV10, 76 bound states moved by 0.06 eV on average (5% of the binding), and three were lower by 0.2 to 0.9 eV. 126 reactions' tops moved by 0.15 eV (13% of their mean distance from the gas's level): 12 were lower by 0.2 to 1.3 eV, and 14 higher by 0.2 to 1.0. So the fastest rate at 250 °C moved over a hundredfold on 17 of 75 faces. Both searches share their potentials and their rules for sites, and can miss the same path.", "Outside the rates, energies are electronic ones, extrapolated to no smearing, with no zero-point, thermal or entropy terms and no spin–orbit coupling. They hold for this slab and coverage, and the slab's size wasn't varied for this case.", "These are calculated steps on ideal slabs, and no forecast of whether or where a film grows, even where the methods agree. A rule that we built on such steps called 22 of 50 published cases of selective deposition rightly (44%), where always saying “no selectivity” gets 25."], "on_the_full_layer": {"the_layer_alone": {"room_above_the_roomiest_site_Å": 2.3, "work_function_eV": 4.52, "dipole_e_Å": 0.35}, "binding": {"value": {"quantity": "adsorption energy of the whole precursor, which is negative where it binds", "eV": {"r²SCAN+rVV10": -0.45, "optB88-vdW": -0.58, "rev-vdW-DF2": -0.4}, "agreement": "The slab's 3 methods with dispersion agree on the sign, and span 0.18 eV, or 40% of r²SCAN+rVV10's value."}, "held_by": "no bond or hydrogen bond, going by distances", "shortest_distances_Å": {"its Cl to an inhibitor's Cl": 3.6}, "height_of_its_Hf_above_the_undisturbed_layer's_highest_heavy_atom_Å": 1.9, "bader_charge_of_the_bound_molecule_e": 0.0}, "reactions": [{"sort": "scission of its Hf–Cl bond", "equation": "HfCl₄ → HfCl₃* + Cl*", "outcome": "Its products didn't keep their bonds as DFT relaxed them."}, {"sort": "an attack at the Cl that anchors the inhibitor, with a ligand going to the face's Cu", "equation": "[C₃H₇Cl₂Si]* + HfCl₄ → Cl* + [C₃H₇Cl₂Si]HfCl₃*", "outcome": "Its products didn't keep their bonds as DFT relaxed them."}], "rates": {"celsius": [150, 250, 350], "gas_pressure_Pa": 10, "log10_collisions_with_a_site_per_second": [4.2, 4.1, 4.1], "the_whole_molecule": {"vibrations": "estimated", "entropy_of_adsorption_J_per_mol_K_at_250_C_and_1_bar": -164, "desorption": {"log10_rate_constant_per_second": {"r²SCAN+rVV10": [12.4, "at once", "at once"], "rev-vdW-DF2": ["at once", "at once", "at once"], "optB88-vdW": [10.9, 12.0, 12.7]}}, "log10_share_of_sites_taken_if_it_did_not_react": {"r²SCAN+rVV10": [-8.3, -9.1, -9.7], "rev-vdW-DF2": [-8.9, -9.6, -10.1], "optB88-vdW": [-6.7, -7.9, -8.6], "spread": [2.2, 1.7, 1.5]}}}, "notes_on_the_results": {"doubts": ["No reaction with lasting products was found, which doesn't show that there is none."]}}, "on_the_layer_with_one_molecule_missing": {"the_layer_alone": {"room_above_the_roomiest_site_Å": 4.2, "work_function_eV": 4.59, "dipole_e_Å": 0.3}, "binding": {"value": {"quantity": "adsorption energy of the whole precursor, which is negative where it binds", "eV": {"r²SCAN+rVV10": -1.51, "optB88-vdW": -1.25, "rev-vdW-DF2": -1.1}, "agreement": "The slab's 3 methods with dispersion agree on the sign, and span 0.41 eV, or 27% of r²SCAN+rVV10's value."}, "held_by": "bonding of its Hf to an inhibitor's Cl, bonding of its Hf to the face's Cu and bonding of its Cl to the face's Cu", "shortest_distances_Å": {"its Cl to the face's Cu": 2.41, "its Hf to the face's Cu": 2.92, "its Hf to an inhibitor's Cl": 2.47}, "height_of_its_Hf_above_the_undisturbed_layer's_highest_heavy_atom_Å": -1.6, "bader_charge_of_the_bound_molecule_e": -0.09}, "reactions": [{"sort": "scission of its Hf–Cl bond", "equation": "HfCl₄ → HfCl₃* + Cl*", "outcome": "DFT converged a saddle, which in the learned potential leads from the whole precursor to the products. On the way in between the inhibitors, the potential found no hump that lay above both its own top of the reaction and a level 1.1 eV under the gas.", "values": [{"quantity": "energy of the saddle, from the layer and the gas apart", "eV": {"r²SCAN+rVV10": -1.19, "optB88-vdW": -0.8, "rev-vdW-DF2": -0.7}, "agreement": "The slab's 3 methods with dispersion agree on the sign, and span 0.49 eV, or 41% of r²SCAN+rVV10's value."}, {"quantity": "barrier, from the bound precursor to the saddle", "eV": {"r²SCAN+rVV10": 0.33, "optB88-vdW": 0.44, "rev-vdW-DF2": 0.39}, "agreement": "The slab's 3 methods with dispersion span 0.11 eV, or 33% of r²SCAN+rVV10's value."}, {"quantity": "that top less the same reaction's on the clean face, each from its own reactants apart, in its own cell and at its own best site, which needn't be the same one", "eV": {"r²SCAN+rVV10": -0.08, "optB88-vdW": -0.1, "rev-vdW-DF2": -0.06}, "agreement": "The slab's 3 methods with dispersion agree on the sign, and span 0.04 eV, about a value near zero."}, {"quantity": "reaction energy with all the products on the surface, from the layer and the gas apart", "eV": {"r²SCAN+rVV10": -1.44, "optB88-vdW": -0.99, "rev-vdW-DF2": -0.9}, "agreement": "The slab's 3 methods with dispersion agree on the sign, and span 0.54 eV, or 38% of r²SCAN+rVV10's value."}], "states": [{"state": "the reaction's top", "energy_eV": -1.19, "lengths_Å": {"Hf137–Cl139": 3.1, "Cl139–Cu97": 2.36}, "height_of_its_Hf_above_the_undisturbed_layer's_highest_heavy_atom_Å": -1.9, "bonded_neighbours_Å": {"Cu97": "Cl139 2.36, 9 Cu at 2.45 to 2.60, Hf137 2.90", "Hf137": "Cl138 2.32, Cl141 2.32, Cl140 2.37, Cl139 3.10, Cu92 2.77, Cu93 2.77, Cu97 2.90", "Cl139": "Cu97 2.36, Cu101 2.49, Cu102 2.49, Hf137 3.10"}, "bader_charges_e": {"Cu97": 0.02, "Hf137": 2.2, "Cl139": -0.58}, "work_function_eV": 4.83, "dipole_e_Å": 0.09}, {"state": "the products on the surface", "energy_eV": -1.44, "lengths_Å": {"Hf137–Cl139": 4.83, "Cl139–Cu97": 2.38}, "height_of_its_Hf_above_the_undisturbed_layer's_highest_heavy_atom_Å": -1.9, "bonded_neighbours_Å": {"Cu97": "Cl139 2.38, 9 Cu at 2.47 to 2.62", "Hf137": "Cl138 2.32, Cl140 2.33, Cl141 2.34, Cu93 2.69, Cu88 2.70, Cu92 3.11, Cu89 3.15", "Cl139": "Cu101 2.34, Cu102 2.35, Cu97 2.38"}, "bader_charges_e": {"Cu97": 0.15, "Hf137": 2.16, "Cl139": -0.54}, "work_function_eV": 4.8, "dipole_e_Å": 0.12}], "positions_Å": {"the reaction's top": "Cu88 5.09 3.75 12.25; Cu92 5.07 1.26 12.08; Cu93 7.25 2.51 12.08; Cu97 7.22 0.06 12.17; Cu101 7.28 -2.53 12.15; Cu102 9.44 -1.28 12.15; Hf137 6.36 1.54 14.51; Cl138 8.25 2.03 15.75; Cl139 7.89 -1.12 14.10; Cl140 5.18 3.56 14.86; Cl141 5.00 0.14 15.76"}}], "not_searched": ["No further reaction was searched, since in the learned potential the precursor reacts freely with the face itself."], "rates": {"celsius": [150, 250, 350], "gas_pressure_Pa": 10, "log10_collisions_with_a_site_per_second": [4.2, 4.1, 4.1], "the_whole_molecule": {"vibrations": "estimated", "entropy_of_adsorption_J_per_mol_K_at_250_C_and_1_bar": -171, "desorption": {"log10_prefactor_per_second_at_250_C": 16.8, "arrhenius_activation_energy_eV_at_250_C": {"r²SCAN+rVV10": 1.45, "rev-vdW-DF2": 1.03, "optB88-vdW": 1.18}, "log10_rate_constant_per_second": {"r²SCAN+rVV10": [-0.5, 2.9, 5.1], "rev-vdW-DF2": [4.5, 6.9, 8.5], "optB88-vdW": [2.7, 5.4, 7.3], "spread": [5.0, 4.0, 3.4]}}, "log10_share_of_sites_taken_if_it_did_not_react": {"r²SCAN+rVV10": [0.0, 0.0, -1.1], "rev-vdW-DF2": [-0.5, -2.8, -4.4], "optB88-vdW": [0.0, -1.4, -3.2], "spread": [0.5, 2.8, 3.3]}}, "reactions": [{"equation": "HfCl₄ → HfCl₃* + Cl*", "note": "By r²SCAN+rVV10 at 150 °C its product mostly falls back, so its rate rests on the assumed further step, and would be higher if that is quicker, as when its parts move apart on the metal or one of them desorbs.", "vibrations": "from the clean face and estimated", "over_its_transition_state_from_the_bound_molecule": {"log10_prefactor_per_second_at_250_C": 13.1, "arrhenius_activation_energy_eV_at_250_C": {"r²SCAN+rVV10": 0.37, "rev-vdW-DF2": 0.44, "optB88-vdW": 0.49}, "log10_rate_constant_per_second": {"r²SCAN+rVV10": [8.7, 9.5, 10.1], "rev-vdW-DF2": [7.9, 8.9, 9.6], "optB88-vdW": [7.3, 8.4, 9.2], "spread": [1.4, 1.1, 0.9]}}, "log10_reverse_rate_constant_per_second": {"r²SCAN+rVV10": [9.2, 9.8, 10.2], "rev-vdW-DF2": [9.8, 10.3, 10.6], "optB88-vdW": [10.0, 10.4, 10.7], "spread": [0.8, 0.6, 0.5]}, "log10_rate_of_first_reaching_its_product_per_site_per_second": {"r²SCAN+rVV10": [4.2, 4.1, 4.1], "rev-vdW-DF2": [4.2, 4.1, 4.0], "optB88-vdW": [4.2, 4.1, 4.1], "spread": [0.0, 0.0, 0.1]}, "log10_rate_per_site_per_second": {"r²SCAN+rVV10": [-0.5, -0.3, -1.1], "rev-vdW-DF2": [-2.5, -4.2, -5.4], "optB88-vdW": [-2.7, -3.3, -4.7], "spread": [2.2, 3.9, 4.3]}}]}}, "run_times": ["annealing of the layer with the learned potential PET-MAD and D3(BJ), 2 runs (136 to 150 atoms): 372 to 388 s each on 16 vCPUs (AMD EPYC, Intel Xeon).", "search for the precursor's poses on the layer with the learned potential PET-MAD and D3(BJ), 2 runs (141 to 155 atoms): 622 to 668 s each on 16 vCPUs (AMD EPYC).", "search for the precursor's reaction in the layer with the learned potential PET-MAD and D3(BJ), 3 runs (141 to 155 atoms): 2,591 to 4,623 s each on 16 vCPUs (AMD EPYC, Intel Xeon).", "r²SCAN+rVV10 relaxation of a molecule in the DFT code, with the learned potential PET-MAD choosing the steps (5 atoms): 25 s on 8 vCPUs (AMD EPYC).", "r²SCAN+rVV10 single point of a molecule in the DFT code, with a search for lower electronic states (5 atoms): 30 s on 8 vCPUs (AMD EPYC).", "r²SCAN+rVV10 relaxation, with the learned potential PET-MAD choosing the steps, 11 runs (136 to 155 atoms): 132 to 1,911 s each on 16 vCPUs (AMD EPYC, Intel Xeon).", "anneals by molecular dynamics, and relaxations with a learned potential, and not DFT, 4 runs (141 to 155 atoms): 67 to 246 s each on one shared H100.", "r²SCAN+rVV10 single point, with a search for lower electronic states, 6 runs (136 to 155 atoms): 1,070 to 2,669 s each on 16 vCPUs (AMD EPYC, Intel Xeon).", "rev-vdW-DF2 single point, with a search for lower electronic states, 6 runs (136 to 155 atoms): 678 to 2,600 s each on 16 vCPUs (AMD EPYC, Intel Xeon).", "optB88-vdW single point, with a search for lower electronic states, 6 runs (136 to 155 atoms): 555 to 3,677 s each on 16 vCPUs (AMD EPYC, Intel Xeon).", "rev-vdW-DF2 single point of a molecule in the DFT code, with a search for lower electronic states (5 atoms): 24 s on 8 vCPUs (AMD EPYC).", "optB88-vdW single point of a molecule in the DFT code, with a search for lower electronic states (5 atoms): 24 s on 8 vCPUs (AMD EPYC).", "r²SCAN+rVV10 search for a saddle in the DFT code, with the learned potential PET-MAD choosing the steps (141 atoms): 339 s on 16 vCPUs (AMD EPYC)."]}